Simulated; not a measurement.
{"formula": "CsGaHfCl6", "space_group": "P-31c", "property": "electric field gradients and quadrupole couplings", "method": {"name": "r²SCAN+rVV10", "program": "dft", "known_error": "In our tests on 74 crystals, 83 quadrupole couplings of various elements lay typically 10% from the measured ones, and within 25% four times in five, though small ones can be far off."}, "notes": ["The gradients are for atoms at rest. Vzz is the tensor's principal value of largest size. A coupling is the size of eQVzz/h, for the isotope's tabulated quadrupole moment Q (Stone, IAEA, INDC(NDS)-0833, 2021).", "Spin–orbit coupling is left out, which can move the gradients at and beside Hf. In our tests it moved some heavy elements' by next to nothing, and Bi's in Bi₂Se₃ by over half.", "The remaining notes are on the crystal's structure and ground state.", "The gap of a halide in r²SCAN+rVV10 is typically 25 to 35% too narrow, by our tests."], "structure": {"cell": {"a": 7.259, "c": 13.906}, "sites": [["Cs", "2b", 0, 0, 0], ["Ga", "2c", "1/3", "2/3", 0.25], ["Hf", "2d", "2/3", "1/3", 0.25], ["Cl", "12i", 0.0501, 0.3984, 0.6478]], "relaxed_in": "r²SCAN+rVV10", "starting_structure": "a calculated one from the Alexandria database"}, "values": {"sites": {"Cs": {"Vzz_1e21_V_per_m2": -1.58, "asymmetry": 0.0, "isotope": "133Cs", "quadrupole_coupling_size_MHz": 0.131, "highest_NQR_line_MHz": 0.028}, "Ga": {"Vzz_1e21_V_per_m2": 1.0, "asymmetry": 0.0, "isotope": "69Ga", "quadrupole_coupling_size_MHz": 4.15, "highest_NQR_line_MHz": 2.07}, "Hf": {"Vzz_1e21_V_per_m2": -0.29, "asymmetry": 0.0, "isotope": "177Hf", "quadrupole_coupling_size_MHz": 24.0, "highest_NQR_line_MHz": 5.13}, "Cl": {"Vzz_1e21_V_per_m2": 5.65, "asymmetry": 0.56, "Vzz_axis": "towards a neighbouring Hf", "isotope": "35Cl", "quadrupole_coupling_size_MHz": 11.2, "highest_NQR_line_MHz": 5.87}}}, "ground_state": {"method": "r²SCAN+rVV10", "program": "dft", "energy_above_hull_meV_per_atom": 93, "magnetic_order": "none"}, "notes_on_the_results": {"notes": ["By Löwdin's projections, Cl's p orbital along the axis of Vzz holds 1.74 electrons, and the two across it 1.83 each on average. These counts move charge from anions to cations, so they compare only between sites with like neighbours, and to about 0.03 electron. In our tests an imbalance of under 0.2 electron followed the gradient poorly."]}, "run_times": {"this_property": ["r²SCAN+rVV10 single point with electric field gradients (18 atoms, 75 k-points): 15 s on 16 vCPUs (Intel Xeon).", "r²SCAN+rVV10 single point (18 atoms, 75 k-points): 16 s on 16 vCPUs (Intel Xeon).", "Together these used 8.3 vCPU-minutes."]}}